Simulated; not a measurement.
{"formula": "Cu6NbVTe8", "space_group": "P-42m", "property": "point defect", "of": {"defect": "F on Te's site", "site": ["Te", "4n", 0.252, 0.252, 0.3745]}, "method": {"name": "HSE06 supercell at one k-point, with the atoms held where r²SCAN+rVV10 left them after a search in PBEsol, and corrected for its size", "program": "VASP 6.6.1, with our DFT code for the band gap and the permittivities, and pydefect 0.10.1 for the correction"}, "notes": ["Charges from +1 to −1 were calculated, in a supercell of 64 atoms whose images lie 11.8 Å apart. There, at one mean-value k-point, away from Γ, VASP relaxed twelve defect structures with PBEsol, and then, with r²SCAN+rVV10, the best at each charge that the defect held. A relaxation stops, often at its first step in the second functional, once it is predicted to gain under 4 meV more in the first or 8 meV in the second, and that gain is counted. One that runs out of steps may have up to 50 meV left. The size correction (after Kumagai and Oba) uses a static permittivity of 10.5 to 10.6 by axis. Of two sites it is on the one that is lowest at a charge of +1, by 0.07 eV in PBEsol. Its other charges were started only there, and on another site its levels may differ.", "Each charge's spin was chosen at a k-point that splits degenerate levels, and in PBEsol unless another came close there, so a higher one may be the true one. Only the nearest neighbours are listed, so longer bonds may be left out.", "The remaining notes are on the crystal's structure and ground state.", "r²SCAN+rVV10 puts Cu's and Ag's filled d levels too high, so such a compound's gap is typically 0.6 to 1.1 eV too narrow, and can close."], "structure": {"cell": {"a": 5.877, "c": 11.739}, "sites": [["Cu", "2e", 0.5, 0, 0], ["Cu", "2f", 0.5, 0, 0.5], ["Cu", "2g", 0, 0, 0.2506], ["Nb", "1a", 0, 0, 0], ["V", "1c", 0, 0, 0.5], ["Te", "4n", 0.252, 0.252, 0.3745], ["Te", "4n", 0.2606, 0.2606, 0.8691]], "relaxed_in": "r²SCAN+rVV10", "starting_structure": "a guess, made by putting other elements into another crystal's structure, and relaxing or resizing it with learned potentials"}, "values": {"host_band_gap_eV": 1.35, "stable_charges": [0, -1], "transition_levels": [{"charges": "0/-1", "above_valence_band_eV": 0.57, "below_conduction_band_eV": 0.78}]}, "ground_state": {"method": "r²SCAN+rVV10", "program": "our DFT code", "energy_above_hull_meV_per_atom": 0, "magnetic_order": "none"}, "notes_on_the_results": {"notes": ["VASP then ran HSE06 on three of the defect's structures and on the perfect cell, with the atoms held. Those are the states that were stable in r²SCAN or might become so, and the hybrid hasn't tested any other charge. The valence-band top is the perfect cell's highest level, moved by r²SCAN's step from its k-point to the true top, and the gap of 1.4 eV is HSE06's by our DFT code. These values leave out spin–orbit coupling, which narrows the ground state's gap by 0.08 eV.", "As the Fermi level rises through the gap, the defect's charge goes from 0 to −1. (0/−1) lies 0.57 eV above the valence-band top and 0.78 eV below the conduction-band bottom. No positive state was found to be stable in the gap (though the crossing (+1/0) lies only 0.10 eV inside the valence band).", "Counting from the valence-band top, the study from r²SCAN+rVV10's energies, in the same gap, has (+1/0) at 0.40 eV.", "At a charge of 0, with one unpaired electron and 64% of the atoms' spin on one V, it has 1 V at 1.81 Å and 1 Cu at 2.71 Å, where Te had 3 Cu at 2.55 Å and 1 V at 2.56 Å (of which 2 Cu are now 2.88 to 2.93 Å away), and lies 0.8 Å off the site. At a charge of −1, with two unpaired electrons and 64% of the atoms' spin on one V, it has 1 V at 1.82 Å, where Te had 3 Cu at 2.55 Å and 1 V at 2.56 Å (of which 3 Cu are now 2.77 to 2.92 Å away), and lies 0.7 Å off the site."], "on_the_method": {"known_error": "Twenty donors' levels were 0.13 eV from measured ones on average, but the eight deeper than 0.1 eV were 0.3 off and the worst 1.2."}}, "run_times": {"this_property": ["Our DFT code, r²SCAN single point, 2 runs (16 atoms): 22 s (32 k-points) and 39 s (100 k-points) on 4 vCPUs (AMD EPYC).", "Our DFT code, r²SCAN single point with band energies (16 atoms, 64 k-points, bands at 59 k-points): 23 s on 16 vCPUs (AMD EPYC).", "Our DFT code, r²SCAN single point with band energies, 2 runs (16 atoms): 32 s (64 k-points, bands at 13 k-points) and 33 s (75 k-points, bands at 4 k-points) on 4 vCPUs (AMD EPYC).", "Our DFT code, HSE06 single point with band energies (16 atoms, 75 k-points, bands at 5 k-points): 3.9 min on 32 vCPUs (AMD EPYC).", "Our DFT code, r²SCAN DFPT Γ-point phonons, permittivity and Born charges with their ground state (16 atoms, 64 k-points, further k-points of its own for the field's response): 2.1 min on 16 vCPUs (AMD EPYC).", "pydefect, finite-size charge corrections, 14 runs: 2 to 3 s each on 4 vCPUs, summing to 29 s.", "Its runs, timed or not, include those on the perfect crystal, and the semilocal search for the defect's structures."]}}